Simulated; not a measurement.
{"formula": "Sc2Ir5Si3", "space_group": "Cmc2_1", "property": "electric field gradients and quadrupole couplings", "method": {"name": "r²SCAN", "program": "dft", "known_error": "These runs use's own PAW data, which differ from the ground state's."}, "notes": ["The gradients are for atoms at rest. Vzz is the tensor's principal value of largest size. A coupling is the size of eQVzz/h, for the isotope's tabulated quadrupole moment Q (Stone, IAEA, INDC(NDS)-0833, 2021). A site's number counts its element's sites in the structure's order.", "Spin–orbit coupling is left out, which can move the gradients at and beside Ir. In our tests it moved some heavy elements' by next to nothing, and Bi's in Bi₂Se₃ by over half."], "caution": "Some of these results are doubtful; see the notes after them.", "values": {"sites": {"Sc1": {"Vzz_1e21_V_per_m2": -0.86, "asymmetry": 0.69, "isotope": "45Sc", "quadrupole_coupling_size_MHz": 4.56, "highest_NQR_line_MHz": 0.928}, "Sc2": {"Vzz_1e21_V_per_m2": -2.23, "asymmetry": 0.98, "isotope": "45Sc", "quadrupole_coupling_size_MHz": 11.9, "highest_NQR_line_MHz": 2.28}, "Ir1": {"Vzz_1e21_V_per_m2": 12.7, "asymmetry": 0.5, "Vzz_axis": "along c (towards a neighbouring Si)", "isotope": "191Ir", "quadrupole_coupling_size_MHz": 250, "highest_NQR_line_MHz": 130}, "Ir2": {"Vzz_1e21_V_per_m2": -12.6, "asymmetry": 0.38, "Vzz_axis": "at 42° to its shortest bond (to Si)", "isotope": "191Ir", "quadrupole_coupling_size_MHz": 248, "highest_NQR_line_MHz": 127}, "Ir3": {"Vzz_1e21_V_per_m2": -8.52, "asymmetry": 0.06, "Vzz_axis": "at 64° to its shortest bond (to Si)", "isotope": "191Ir", "quadrupole_coupling_size_MHz": 168, "highest_NQR_line_MHz": 84.1}, "Ir4": {"Vzz_1e21_V_per_m2": 8.86, "asymmetry": 0.72, "Vzz_axis": "along c", "isotope": "191Ir", "quadrupole_coupling_size_MHz": 175, "highest_NQR_line_MHz": 94.6}, "Ir5": {"Vzz_1e21_V_per_m2": -17.6, "asymmetry": 0.37, "Vzz_axis": "at 60° to its shortest bond (to Si)", "isotope": "191Ir", "quadrupole_coupling_size_MHz": 347, "highest_NQR_line_MHz": 177}, "Si1": {"Vzz_1e21_V_per_m2": 2.97, "asymmetry": 0.74}, "Si2": {"Vzz_1e21_V_per_m2": 1.25, "asymmetry": 0.59}, "Si3": {"Vzz_1e21_V_per_m2": 2.06, "asymmetry": 0.55}}}, "structure": {"cell": {"a": 3.954, "b": 23.232, "c": 6.483}, "sites": [["Sc", "4a", 0, 0.0215, 0], ["Sc", "4a", 0, 0.3255, 0.0201], ["Ir", "4a", 0, 0.0976, 0.3521], ["Ir", "4a", 0, 0.2074, 0.2378], ["Ir", "4a", 0, 0.2068, 0.8264], ["Ir", "4a", 0, 0.3696, 0.5388], ["Ir", "4a", 0, 0.4443, 0.1602], ["Si", "4a", 0, 0.1099, 0.7366], ["Si", "4a", 0, 0.2669, 0.531], ["Si", "4a", 0, 0.4571, 0.7905]], "relaxed_in": "r²SCAN", "starting_structure": "a calculated one from the Alexandria database"}, "ground_state": {"method": "r²SCAN", "program": "dft", "energy_above_hull_meV_per_atom": 61, "magnetic_order": "none"}, "notes_on_the_results": {"notes": ["By Löwdin's projections in the DFT code, Ir1's d orbitals hold 8.07 electrons, and dxy + dx²−y² − (dxz + dyz)/2 − dz² is +0.09, with z along the axis of Vzz; Ir2's d orbitals hold 8.07 electrons, and dxy + dx²−y² − (dxz + dyz)/2 − dz² is −0.04, with z along the axis of Vzz; Ir5's d orbitals hold 8.13 electrons, and dxy + dx²−y² − (dxz + dyz)/2 − dz² is −0.11, with z along the axis of Vzz. These counts move charge from anions to cations, so they compare only between sites with like neighbours, and to about 0.03 electron. A positive imbalance makes Vzz more positive, but uneven p orbitals, which aren't counted, often outweigh it.", "The gradient at Ir1, Ir2, Ir3, Ir4 and Ir5 is less sure than the known error says.", "At Sc1, Sc2, Si1, Si2 and Si3, a coarser mesh of k-points may change the gradient by up to a quarter, or by 0.04 × 10²¹ V/m² where it is small.", "Where the asymmetry is near 1, Vzz's sign and axis say little."]}, "run_times": {"this_property": ["r²SCAN single point with electric field gradients (20 atoms, 864 k-points): 67 s on 16 vCPUs (Intel Xeon).", "r²SCAN single point with electric field gradients on a coarser k-mesh as a check (20 atoms, 360 k-points): 2.7 min on 4 vCPUs (Intel Xeon).", "r²SCAN single point (20 atoms, 360 k-points): 24 s on 16 vCPUs (AMD EPYC).", "Together these used 35 vCPU-minutes."]}}